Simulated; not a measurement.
{"formula": "Li2CdGeO4", "space_group": "Pmn2_1", "property": "Seebeck coefficient against doping and temperature", "of": {"carriers": "holes"}, "method": {"name": "Boltzmann equation at a constant relaxation time, on r²SCAN's bands with spin–orbit coupling", "program": "The DFT code and BoltzTraP2 26.3.1", "known_error": "In our only tests with gaps over 1 eV in r²SCAN, on three oxides and TiCoSb, whose gaps reach 2.2 eV, it fell short of all 14 measured coefficients, typically by a third."}, "notes": ["BoltzTraP2 interpolated the bands from 241 k-points that symmetry leaves distinct, and misses further points near the edges by about 1 meV.", "Each mass is that of one parabolic band with as many holes and the same conductivity or Seebeck coefficient.", "The values without an axis are for grains of all orientations side by side.", "While one sign of carrier conducts, the coefficient depends on how the relaxation time changes with energy, and not on its length. The second set of values has scattering in proportion to the density of states, which in doped crystals missed measurements by more, nearly always falling short, and sometimes had the wrong sign.", "Doping only moves the Fermi level in the static crystal's bands, which is crude at 10²¹ per cm³. Phonon drag and polarons are left out, and whether the crystal can be so doped or so heated isn't calculated.", "The remaining notes are on the crystal's structure and ground state.", "The gap in r²SCAN is typically 20 to 30% too narrow, by our tests."], "caution": "Some of these results are doubtful; see the notes after them.", "values": {"net_doping_per_cm3": [1e+18, 1e+19, 1e+20, 1e+21], "seebeck_coefficient_microvolt_per_K": {"300 K": [740, 542, 346, 169], "600 K": [824, 626, 428, 233], "900 K": [860, 662, 464, 266]}, "seebeck_coefficient_with_scattering_by_density_of_states_microvolt_per_K": {"300 K": [657, 459, 264, 92], "600 K": [761, 563, 365, 175], "900 K": [814, 616, 418, 223]}, "seebeck_coefficient_by_axis_microvolt_per_K": {"a": {"300 K": [748, 550, 354, 178], "600 K": [838, 640, 442, 247], "900 K": [878, 680, 481, 284]}, "b": {"300 K": [744, 547, 352, 191], "600 K": [864, 666, 468, 276], "900 K": [906, 707, 509, 312]}, "c": {"300 K": [737, 539, 343, 164], "600 K": [815, 617, 419, 223], "900 K": [847, 649, 450, 252]}}, "conductivity_over_relaxation_time_1e18_per_ohm_m_s": {"300 K": [0.01, 0.1, 1.0, 9.0], "600 K": [0.0068, 0.068, 0.68, 6.3], "900 K": [0.0049, 0.049, 0.48, 4.6]}, "conductivity_over_relaxation_time_by_axis_1e18_per_ohm_m_s": {"a": {"300 K": [0.006, 0.06, 0.59, 5.5], "600 K": [0.0044, 0.044, 0.44, 4.2], "900 K": [0.0034, 0.034, 0.34, 3.3]}, "b": {"300 K": [0.0021, 0.021, 0.21, 1.8], "600 K": [0.0017, 0.017, 0.17, 1.7], "900 K": [0.0015, 0.015, 0.15, 1.5]}, "c": {"300 K": [0.022, 0.22, 2.2, 20], "600 K": [0.014, 0.14, 1.4, 13], "900 K": [0.0097, 0.097, 0.96, 9.1]}}, "fermi_level_below_the_valence_band_top_eV": {"300 K": [-0.16, -0.1, -0.04, 0.04], "600 K": [-0.38, -0.26, -0.14, -0.02], "900 K": [-0.63, -0.45, -0.27, -0.09]}, "conductivity_mass_in_electron_masses": {"300 K": [2.8, 2.8, 2.8, 3.1], "600 K": [4.1, 4.1, 4.2, 4.4], "900 K": [5.8, 5.8, 5.8, 6.1]}, "seebeck_mass_in_electron_masses": {"300 K": [6.7, 6.8, 6.8, 7.3], "600 K": [6.5, 6.5, 6.5, 6.3], "900 K": [5.7, 5.7, 5.7, 5.6]}, "highest_power_factor_over_relaxation_time_1e10_W_per_m_K2_s": {"300 K": 26, "600 K": 34, "900 K": 33}, "doping_at_that_power_factor_per_cm3": {"300 K": 1e+21, "600 K": 1e+21, "900 K": 1e+21}, "seebeck_coefficient_at_that_power_factor_microvolt_per_K": {"300 K": 169, "600 K": 233, "900 K": 266}, "gap_of_these_bands_eV": 3.09}, "structure": {"cell": {"a": 6.656, "b": 5.436, "c": 5.13}, "sites": [["Li", "4b", 0.25, 0.1705, 0], ["Cd", "2a", 0, 0.6834, 0.0039], ["Ge", "2a", 0, 0.3143, 0.4935], ["O", "2a", 0, 0.2957, 0.1507], ["O", "2a", 0, 0.6315, 0.5733], ["O", "4b", 0.2124, 0.1649, 0.6222]], "relaxed_in": "r²SCAN", "starting_structure": "a measured one from the Crystallography Open Database"}, "ground_state": {"method": "r²SCAN", "program": "dft", "energy_above_hull_meV_per_atom": 0, "magnetic_order": "none"}, "notes_on_the_results": {"notes": ["The bands have a gap of 3.09 eV, against a gap of 3.09 eV without spin–orbit coupling.", "Within 0.3 eV of their top, the valence bands have maxima at the zone-boundary point k = (0.5, 0, 0.5) (one valley, shared by 2 bands), at a point near k = (0.33, 0.5, 0) (2 valleys, in one spin–orbit branch, 0.07 eV lower), at the zone-boundary point k = (0.5, 0.5, 0) (one valley, shared by 3 bands of one spin, 0.08 eV lower), at Γ (one valley, in one spin–orbit branch, 0.17 eV lower) and further off at other points. Here k is in the reciprocal axes of the conventional cell. Valleys with a barrier of under 15 meV between them count as one. Where the coupling parts the spins, a valley that is named for a point may lie beside it.", "The highest power factor is sought among the dopings of 10¹⁷ to 10²¹ per cm³ that give the coefficient the carriers' own sign, and leave the Fermi level within 0.5 eV of the gap. At 300, 600 and 900 K it is still rising at one of those limits."]}, "run_times": {"this_property": ["r²SCAN+SOC single point with band energies, 3 runs (16 atoms, 54 k-points): from 23 s (bands at 45 k-points) to 46 s (bands at 145 k-points) on 16 vCPUs, summing to 97 s.", "BoltzTraP2, band interpolation and Boltzmann transport (16 atoms, 26 bands, 241 irreducible k-points): 12 s on 4 vCPUs (AMD EPYC).", "BoltzTraP2, band interpolation and search for valleys (16 atoms, 26 bands, 241 irreducible k-points): 5 s on 4 vCPUs (AMD EPYC).", "Together these used 27 vCPU-minutes."]}}